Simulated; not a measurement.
{"formula": "C10H21Br2N3", "space_group": "P2_1", "property": "band gap under pressure", "method": {"name": "r²SCAN+rVV10, from cells of slightly less and more volume with the shape and atoms relaxed, at 0 K", "program": "dft", "known_error": "In our tests of r²SCAN on nine mostly stiff crystals without moments, the gap's dE/d ln V was on average 1.0 eV from the measured one and its dE/dP 7 meV per GPa, though a soft crystal's error per GPa can be many times that."}, "notes": ["Its molecules, chains or layers are only weakly bound to one another, so the modulus, and any slope per GPa, is rough.", "The remaining notes are on the crystal's structure and ground state.", "In a crystal of molecules, the gap in r²SCAN+rVV10 was typically 35 to 45% narrower than by G₀W₀ in our tests."], "caution": "Some of these results are doubtful; see the notes after them.", "values": {"gap_slope_with_pressure_meV_per_GPa": 72.3, "gap_slope_with_log_volume_eV": -0.79, "least_direct_gap_slope_with_log_volume_eV": -0.86, "hydrostatic_bulk_modulus_GPa": 11.0}, "structure": {"cell": {"a": 5.843, "b": 10.949, "c": 10.898, "beta": 93.66}, "sites": [["C", "2a", 0.0262, 0, 0.391], ["C", "2a", 0.0299, 0.4597, 0.1739], ["C", "2a", 0.1075, 0.794, 0.1081], ["C", "2a", 0.1124, 0.9391, 0.9277], ["C", "2a", 0.1648, 0.112, 0.3597], ["C", "2a", 0.1545, 0.917, 0.4841], ["C", "2a", 0.1714, 0.8839, 0.2096], ["C", "2a", 0.1881, 0.3181, 0.0633], ["C", "2a", 0.203, 0.5384, 0.5618], ["C", "2a", 0.4106, 0.3757, 0.2561], ["H", "2a", 0.0135, 0.5224, 0.249], ["H", "2a", 0.0173, 0.2275, 0.863], ["H", "2a", 0.0658, 0.1688, 0.2928], ["H", "2a", 0.0511, 0.8368, 0.5035], ["H", "2a", 0.1322, 0.3533, 0.7064], ["H", "2a", 0.1337, 0.4831, 0.7862], ["H", "2a", 0.1734, 0.5879, 0.4753], ["H", "2a", 0.1894, 0.969, 0.5686], ["H", "2a", 0.2033, 0.1639, 0.444], ["H", "2a", 0.2614, 0.7443, 0.0855], ["H", "2a", 0.2644, 0.9618, 0.1753], ["H", "2a", 0.2747, 0.9802, 0.9579], ["H", "2a", 0.2863, 0.8359, 0.2759], ["H", "2a", 0.2958, 0.5984, 0.6277], ["H", "2a", 0.31, 0.4589, 0.5458], ["H", "2a", 0.306, 0.2491, 0.0346], ["H", "2a", 0.3272, 0.0883, 0.3217], ["H", "2a", 0.3188, 0.8857, 0.4536], ["H", "2a", 0.3501, 0.3528, 0.3458], ["H", "2a", 0.4749, 0.8043, 0.773], ["H", "2a", 0.4973, 0.4641, 0.2613], ["N", "2a", 0.0097, 0.8508, 0.9953], ["N", "2a", 0.03, 0.4284, 0.7267], ["N", "2a", 0.2148, 0.383, 0.1668], ["Br", "2a", 0.3485, 0.19, 0.6907], ["Br", "2a", 0.3718, 0.5903, 0.9084]], "relaxed_in": "r²SCAN+rVV10", "starting_structure": "a measured one from the Crystallography Open Database"}, "ground_state": {"method": "r²SCAN+rVV10", "program": "dft", "energy_above_hull_meV_per_atom": 123, "band_gap_eV": 4.29, "magnetic_order": "none"}, "notes_on_the_results": {"notes": ["With 2% less and more volume (steps of 0.02 in ln V), and the shape and atoms relaxed, the pressure changes by +0.24 and −0.20 GPa, which is a bulk modulus of 11.0 GPa. Each 1% of volume changes a by 0.30%, b by 0.20% and c by 0.52%, and the angles too.", "The r²SCAN+rVV10 gap changes by +13 meV when squeezed and by −19 meV when stretched, so dE/d ln V is −0.79 eV and dE/dP is 72.3 meV per GPa.", "The least direct gap changes by +15 meV when squeezed and by −19 meV when stretched, so its dE/d ln V is −0.86 eV and its dE/dP is 78.3 meV per GPa.", "A slope of under 1 eV in the volume is within the method's error, so even its sign is unsure."]}, "run_times": {"this_property": ["r²SCAN+rVV10 relaxation in a fixed cell, 9 runs (72 atoms, 60 k-points): from 52 s (1 step) to 3.5 min (9 steps) on 16 vCPUs (Intel Xeon), summing to 21 min.", "r²SCAN+rVV10 single point with band energies, 3 runs (72 atoms, 16 k-points): from 22 s (bands at 35 k-points) to 90 s (bands at 73 k-points) on 16 vCPUs, summing to 2.4 min.", "Together these used 6.1 vCPU-hours."]}}